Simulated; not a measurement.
{"formula": "Rb(NH3)2I", "space_group": "C2/c", "property": "spin–orbit splittings at the band edges", "method": {"name": "r²SCAN with spin–orbit coupling", "program": "dft", "known_error": "In our tests on 11 semiconductors with no atom heavier than tellurium, r²SCAN's split-off energies were typically 5% under the measured ones (in Carrier and Wei, arXiv:cond-mat/0403409), while its gaps are usually too narrow, and its spin splittings have had only one test against measurement (Sakano et al., arXiv:1205.3005)."}, "notes": ["The bands, and so the gap, were made self-consistent with spin–orbit coupling, with no atom moved.", "The crystal has an inversion, which with time reversal keeps every level twofold, so no band's spins are split.", "The remaining notes are on the crystal's structure and ground state.", "The gap in r²SCAN+rVV10 is typically 20 to 30% too narrow, by our tests.", "With spin–orbit coupling a gap in r²SCAN+rVV10 is usually too narrow, so it needn't be nearer the real one than the gap without."], "structure": {"cell": {"a": 6.649, "b": 14.97, "c": 7.118, "beta": 121.79}, "sites": [["Rb", "4e", 0, 0.0027, 0.25], ["N", "8f", 0.1895, 0.1488, 0.604], ["H", "8f", 0.0672, 0.1975, 0.5672], ["H", "8f", 0.2249, 0.3347, 0.4748], ["H", "8f", 0.1902, 0.3447, 0.231], ["I", "4e", 0, 0.6212, 0.25]], "relaxed_in": "r²SCAN+rVV10", "starting_structure": "a calculated one from the Alexandria database"}, "values": {"r²SCAN_gap_without_the_coupling_eV": 4.23, "r²SCAN_gap_with_the_coupling_eV": 4.0, "valence_top_at": "Γ", "conduction_bottom_at": "Γ", "valence_spin_splitting_meV": 0, "valence_spin_splitting_coefficient_α_eV_Å": 0, "conduction_spin_splitting_meV": 0, "conduction_spin_splitting_coefficient_α_eV_Å": 0}, "ground_state": {"method": "r²SCAN+rVV10", "program": "dft", "energy_above_hull_meV_per_atom": 10, "magnetic_order": "none"}, "notes_on_the_results": {"notes": ["Without the coupling, neither edge is a threefold level that lies clear of the other bands, so no split-off energy is given."]}, "run_times": {"this_property": ["r²SCAN single point (20 atoms, 40 k-points): 8 s on 4 vCPUs (Intel Xeon).", "r²SCAN single point (20 atoms, 144 k-points): 12 s on 16 vCPUs (Intel Xeon).", "r²SCAN single point with band energies (20 atoms, 40 k-points, bands at 96 k-points): 9 s on 16 vCPUs (Intel Xeon).", "r²SCAN single point with band energies (20 atoms, 40 k-points, bands at 6 k-points): 10 s on 4 vCPUs (Intel Xeon).", "r²SCAN+SOC single point with band energies (20 atoms, 40 k-points, with a search for the band edges over many further k-points): 21 s on 16 vCPUs (Intel Xeon).", "Together these used 12 vCPU-minutes."]}}